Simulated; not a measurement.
{"formula": "CrWO4", "space_group": "Cmmm", "property": "effective masses", "method": {"name": "r²SCAN+U without spin–orbit coupling or phonons, as the bare bands' conductivity masses, averaged over each edge's carriers at 300 K", "program": "The DFT code and BoltzTraP2 26.3.1", "known_error": "We have no test on magnets, whose masses depend strongly on the functional and the U."}, "notes": ["A carrier's mass is the harmonic mean over directions.", "The distance to the next band is the least at one k-point, among the states within 0.1 eV of the edge.", "A density-of-states mass is that of one band with both spins which would hold as many carriers.", "Spin–orbit coupling on its heavy atoms can change the masses markedly.", "The moments are held in their order, which a real crystal may have lost at 300 K. Another order, even of nearly the same energy, can halve or double a heavy mass.", "Values are capped at 50 mₑ. A heavier mass is only rough, and the interpolation's noise can make it far too light.", "These masses can depend strongly on the U, and with the same U two codes differed by a quarter in one of our tests. Real carriers in such a crystal may hop as small polarons, which are left out.", "Coordinates of k are in the reciprocal axes of the conventional cell.", "The remaining notes are on the crystal's structure and ground state.", "The gap in r²SCAN+U may be too narrow, but a U on Mo or W can also open a gap in a crystal that is really a metal.", "The magnetic orders were compared without spin–orbit coupling, which is strong on W, and can change which is lowest.", "r²SCAN+U can choose the wrong magnetic order, or give one to a crystal that really has none."], "caution": "The crystal's structure or ground state is in some doubt; see the notes after the results.", "values": {"electron_mass_mₑ": 0.68, "electron_masses_by_direction_mₑ": {"along a": 0.35, "along c": 0.65, "along b": "over 50"}, "electron_density_of_states_mass_mₑ": 1.3, "effective_density_of_conduction_states_at_300_K_per_cm3": 3.9e+19, "conduction_bottom_at": "Γ", "distance_to_the_next_conduction_band_of_its_spin_eV": 1.49, "distance_to_the_conduction_bottom_of_the_other_spin_eV": 1.07, "hole_mass_mₑ": 0.88, "hole_masses_by_direction_mₑ": {"along b": 0.54, "along c": 0.64, "along a": "over 50"}, "hole_density_of_states_mass_mₑ": 3.6, "effective_density_of_valence_states_at_300_K_per_cm3": 1.7e+20, "valence_top_at": "near k = (0.5, 0.5, 0.25)", "distance_to_the_next_valence_band_of_its_spin_eV": 0.9, "distance_to_the_valence_top_of_the_other_spin_eV": 1.53}, "structure": {"cell": {"a": 6.367, "b": 6.479, "c": 3.108}, "sites": [["Cr", "2a", 0, 0, 0], ["W", "2c", 0.5, 0, 0.5], ["O", "4h", 0.1997, 0, 0.5], ["O", "4i", 0, 0.305, 0]], "relaxed_in": "r²SCAN+U (U = 1 eV on Cr and 3 eV on W)", "starting_structure": "a calculated one from the Materials Project"}, "ground_state": {"method": "r²SCAN+U", "program": "dft", "energy_above_hull_meV_per_atom": 0, "magnetic_order": "ferromagnetic"}, "notes_on_the_results": {"notes": ["Electrons, whose edge lies at Γ: 0.35 mₑ along a, 0.65 along c and 98 along b, with a harmonic mean of 0.68. Their density-of-states mass, that of one band with both spins which would hold as many carriers as all their valleys do, is 1.34 mₑ. At the edge's own wavevector, the next band of its spin lies 1.55 eV higher. Among the states within 0.1 eV of the edge, that vertical distance falls to about 1.49 eV. The other spin's edge lies about 1.07 eV higher.", "Holes, whose edge lies at a point near k = (0.5, 0.5, 0.25): 0.54 mₑ along b, 0.64 along c and 470 along a, with a harmonic mean of 0.88. Their density-of-states mass, that of one band with both spins which would hold as many carriers as all their valleys do, is 3.62 mₑ. At the edge's own wavevector, the next band of its spin lies 1.11 eV lower. Among the states within 0.1 eV of the edge, that vertical distance falls to about 0.90 eV. The other spin's edge lies about 1.53 eV lower.", "The remaining notes are on the crystal's structure and ground state.", "Two compounds that might be among its lowest competing phases, W₈O₂₁ (from the Materials Project, space group Pbam, with 116 atoms in its primitive cell) and W₂₅O₇₃ (from the Materials Project, space group P2/c, with 196 atoms in its primitive cell), went uncalculated, so the energy above the hull may be too low.", "An estimate puts this formula's other structure higher. It rests on a stored DFT result in the DFT code's r²SCAN+U.", "A U works against bonds between atoms of Mo or W, and favours moments in their place: in our tests with r²SCAN, it removed the pairs of MoO₂'s measured structure, and took the real La₂Mo₂O₇ from 9 to 67 meV per atom above the hull. Here such atoms have moments and lie near enough to bond, so those moments, the structure and any gap may be false, and the crystal may seem more stable than it is."]}, "run_times": {"this_property": ["r²SCAN+U single point with band energies (6 atoms, 576 k-points, bands at 142 k-points, spin-polarised): 13 s on 4 vCPUs (AMD EPYC).", "r²SCAN+U single point with band energies, 4 runs (6 atoms, 576 k-points, spin-polarised): from 6 s (bands at 320 k-points) to 27 s (bands at 287 k-points) on 16 vCPUs, summing to 52 s.", "BoltzTraP2, band interpolation and Boltzmann transport (6 atoms, 2 bands, 652 irreducible k-points): 6 s on 4 vCPUs (AMD EPYC).", "Together these used 15 vCPU-minutes."]}}